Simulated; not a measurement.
{"formula": "MgTlSb", "space_group": "Pnma", "property": "band gap", "method": {"name": "HSE06, without phonons or spin–orbit coupling, but for the values that name the coupling", "program": "dft", "known_error": "In our tests on 56 compounds of Tl, Pb or Bi, HSE06 without spin–orbit coupling missed the measured gap by 0.5 eV on average, and was usually too wide."}, "notes": ["HSE06's band edges were sought on its k-mesh, at points where the ground state's bands lie at or near their edges, and where its own levels pointed to a narrower gap. So a place that symmetry doesn't fix is usually taken from those bands, and is only rough.", "The change that spin–orbit coupling makes to the gap is from HSE06 made self-consistent with it.", "In our tests on 16 gaps under 4 eV, HSE06 with the coupling was 0.2 eV narrower than measured on average, and it can be 1 eV narrower in an ionic crystal.", "Coordinates of k are in the reciprocal axes of the conventional cell."], "values": {"band_gap_eV": 0.61, "gap_type": "indirect", "valence_top_at": "near k = (0.17, 0, 0)", "conduction_bottom_at": "near k = (0, 0.44, 0.34)", "least_direct_gap_eV": 0.94, "least_direct_gap_at": "near k = (0, 0.41, 0.3)", "band_gap_with_spin_orbit_eV": 0.38, "least_direct_gap_with_spin_orbit_eV": 0.81}, "structure": {"cell": {"a": 8.918, "b": 4.811, "c": 7.897}, "sites": [["Mg", "4c", 0.1373, 0.25, 0.0731], ["Tl", "4c", 0.0239, 0.25, 0.6477], ["Sb", "4c", 0.313, 0.25, 0.3763]], "relaxed_in": "r²SCAN+rVV10", "starting_structure": "a calculated one from the Open Quantum Materials Database"}, "ground_state": {"method": "r²SCAN+rVV10", "program": "dft", "energy_above_hull_meV_per_atom": 0, "band_gap_eV": 0.59, "band_gap_with_spin_orbit_eV": 0.36, "magnetic_order": "none"}, "run_times": {"this_property": ["HSE06 single point with band energies, 2 runs (12 atoms): 14 s (18 k-points, bands at 4 k-points) and 37 s (54 k-points, bands at 11 k-points) on 16 vCPUs (Intel Xeon).", "HSE06+SOC single point with band energies (12 atoms, 18 k-points, bands at 4 k-points): 94 s on 32 vCPUs (Intel Xeon).", "Together these used 64 vCPU-minutes."]}}